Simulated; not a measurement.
{"formula": "Ce2GdRu2", "space_group": "C2/c", "property": "Mössbauer parameters", "of": {"nucleus": "99Ru"}, "method": {"name": "r²SCAN", "program": "dft", "known_error": "In our tests its isomer shifts missed 11 measured ones by 0.06 mm/s on average, of a range of 1.9."}, "notes": ["The parameters are for atoms at rest. Velocities are for the γ ray of 89.4 keV. The coupling is eQVzz, for the excited level's tabulated quadrupole moment Q of +231 mb (Stone, IAEA, INDC(NDS)-0833, 2021).", "The hyperfine field rests on the calculated magnetic order, leaves out its orbital and dipolar parts, which can be as large, and isn't given as a value. In our tests on two oxides, with parallel spins, it was 0.9 and 2.9 times the measured one.", "The isomer shift is against Ru metal, from the density at the nucleus by a straight line that is fitted to the measured shifts of 11 sites. Four of those are complex ions, which we calculated in salts of our own choice. We haven't compared this nucleus's calculated couplings with measured ones.", "Spin–orbit coupling is left out, which can move the gradients at and beside Ce and Gd. In our tests it moved some heavy elements' by next to nothing, and Bi's in Bi₂Se₃ by over half.", "The gradients are those of the magnetic state, whose order, uneven filling of the orbitals or slight distortion can give a site a gradient or an asymmetry that the structure's symmetry forbids.", "The remaining notes are on the crystal's structure and ground state.", "r²SCAN leaves the 4f electron of trivalent Ce at the Fermi level, which can make an insulator a metal. A partly filled 4f shell has several states in r²SCAN, and a calculation can end in one that is up to 0.1 eV per atom above the lowest.", "r²SCAN can choose the wrong magnetic order in a metal."], "structure": {"cell": {"a": 9.237, "b": 7.857, "c": 6.45, "beta": 99.99}, "sites": [["Ce", "8f", 0.1698, 0.0564, 0.4459], ["Gd", "4e", 0, 0.6315, 0.25], ["Ru", "8f", 0.1471, 0.2646, 0.1932]], "relaxed_in": "r²SCAN", "starting_structure": "a guess, made by putting other elements into another crystal's structure, and relaxing or resizing it with learned potentials"}, "values": {"sites": {"Ru": {"isomer_shift_mm_per_s": -0.08, "quadrupole_coupling_mm_per_s": 1.16, "Vzz_1e21_V_per_m2": 15.0, "asymmetry": 0.72, "Vzz_axis": "towards a neighbouring Ce", "contact_hyperfine_field_T": null}}}, "ground_state": {"method": "r²SCAN", "program": "dft", "energy_above_hull_meV_per_atom": 19, "magnetic_order": "antiferromagnetic"}, "notes_on_the_results": {"notes": ["At Ru the calculation gives a contact hyperfine field of size 4.2 T.", "By Löwdin's projections, Ru's d orbitals hold 7.34 electrons, and dxy + dx²−y² − (dxz + dyz)/2 − dz² is +0.11, with z along the axis of Vzz. These counts move charge from anions to cations, so they compare only between sites with like neighbours, and to about 0.03 electron. A positive imbalance makes Vzz more positive, but uneven p orbitals, which aren't counted, often outweigh it."]}, "run_times": {"this_property": ["r²SCAN single point with electric field gradients, 2 runs (20 atoms, spin-polarised): 3.8 min (192 k-points) and 6.8 min (400 k-points) on 16 vCPUs (Intel Xeon).", "r²SCAN single point (20 atoms, 192 k-points, spin-polarised): 2.0 min on 16 vCPUs (AMD EPYC).", "Together these used 3.4 vCPU-hours."]}}